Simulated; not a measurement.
{"formula": "BN", "space_group": "P-6m2", "property": "lattice thermal conductivity", "of": {"temperature_K": 300}, "method": {"name": "the phonons' Boltzmann equation with three-phonon, four-phonon and isotope scattering, and wave-like tunnelling between branches, on forces from r²SCAN+rVV10", "program": "The DFT code, phono3py 4.13 and FourPhonon 1.3, with our own scripts for the force constants", "known_error": "In our test of r²SCAN+rVV10 near 300 K on 14 crystals of layers or chains, and none of molecules, it was typically a factor of 1.4 from the measured value, and mostly too high."}, "notes": ["The conductivity is a mean over directions, for the perfect lattice as it is at 0 K, whether or not that survives to this temperature.", "The force constants were fitted to the forces in 108 randomly displaced supercells, with Born charges found by perturbation theory with r²SCAN.", "Across weak bonds the value is the least sure: in three layered crystals, other random supercells moved it by 11 to 24%, and the ratio of the best direction to the worst by up to 37%.", "The strongest bonds set the cubic forces' share, which says little of a loosely held atom.", "The carriers' medians are weighted by the heat that each mode carries, and that of the free path needn't be the product of the other two. These medians follow whichever modes still carry the heat, so more scattering can raise them.", "The carriers' speed along a direction is only its part that way, and the figures that name no direction are of the mean.", "Branches are counted from the lowest at each wavevector.", "The phonons' mesh has 3,969 wavevectors, and a listed mode's share of the heat is that of all its equivalent wavevectors together. The modes nearest Γ also stand for the longer waves that the mesh misses, so their shares, and those of the lowest frequencies, depend on the mesh.", "The grains' walls are taken to scatter every phonon. The values by axis within one grain include tunnelling.", "An element's sites are numbered in the order in which the structure lists them.", "Wavevectors q are in the reciprocal axes of the conventional cell.", "The remaining notes are on the crystal's structure and ground state.", "The gap in r²SCAN+rVV10 is typically 20 to 30% too narrow, by our tests."], "values": {"conductivity_W_per_m_K": 210, "conductivity_by_axis_W_per_m_K": {"a": 320, "b": 320, "c": 6.2}, "isotopically_pure_conductivity_W_per_m_K": 270, "conductivity_in_100_nm_grains_W_per_m_K": 110, "conductivity_by_axis_within_one_100_nm_grain_W_per_m_K": {"a": 160, "b": 160, "c": 3.7}, "frequency_below_which_heat_is_carried_in_100_nm_grains_cm-1": {"50%": 375, "90%": 756}, "percent_of_heat_by_the_lowest_three_branches_in_100_nm_grains": 42, "lattice_thermal_diffusivity_mm2_per_s": 120, "isochoric_heat_capacity_MJ_per_m3_K": 1.85, "heat_carriers": {"median_free_path_nm": 82, "median_speed_km_per_s": 11, "median_lifetime_ps": 6.8, "percent_of_heat_capacity_that_carries_half_the_heat": 8.6}, "heat_carriers_along_the_best_direction": {"median_speed_km_per_s": 9.7, "median_lifetime_ps": 6.8, "percent_of_heat_capacity_that_carries_half_the_heat": 4.8}, "heat_carriers_along_the_worst_direction": {"median_speed_km_per_s": 2.3, "median_lifetime_ps": 13, "percent_of_heat_capacity_that_carries_half_the_heat": 0.59}, "frequency_below_which_heat_is_carried_cm-1": {"50%": 253, "90%": 706}, "percent_of_heat_by_frequency_cm-1": {"0 to 100": 8, "100 to 200": 32, "200 to 300": 17, "300 to 400": 10, "400 to 500": 4, "500 to 600": 3, "600 to 700": 13, "700 to 800": 8, "over 800": 5}, "percent_of_heat_by_branch": {"1": 11, "2": 12, "3": 21, "4": 19, "5": 15, "6": 16, "7 to 12": 6}, "modes_that_carry_the_most_heat": [{"branch": 4, "at": "q = (1/21, 0, 4/9)", "equivalent_wavevectors": 12, "frequency_cm-1": 100, "speed_km_per_s": 11, "lifetime_ps": 87, "percent_of_heat": 2.1}, {"branch": 2, "at": "q = (1/21, 0, 0)", "equivalent_wavevectors": 6, "frequency_cm-1": 91, "speed_km_per_s": 12, "lifetime_ps": 69, "percent_of_heat": 1.7}, {"branch": 3, "at": "q = (1/21, 0, 1/3)", "equivalent_wavevectors": 12, "frequency_cm-1": 102, "speed_km_per_s": 11, "lifetime_ps": 71, "percent_of_heat": 1.7}, {"branch": 6, "at": "q = (1/21, 0, 1/9)", "equivalent_wavevectors": 12, "frequency_cm-1": 155, "speed_km_per_s": 18, "lifetime_ps": 24, "percent_of_heat": 1.7}, {"branch": 2, "at": "q = (1/21, 0, 1/9)", "equivalent_wavevectors": 12, "frequency_cm-1": 91, "speed_km_per_s": 12, "lifetime_ps": 38, "percent_of_heat": 1.5}, {"branch": 6, "at": "q = (1/21, 0, 2/9)", "equivalent_wavevectors": 12, "frequency_cm-1": 154, "speed_km_per_s": 19, "lifetime_ps": 19, "percent_of_heat": 1.3}, {"branch": 3, "at": "q = (1/21, 0, 2/9)", "equivalent_wavevectors": 12, "frequency_cm-1": 104, "speed_km_per_s": 11, "lifetime_ps": 47, "percent_of_heat": 1.1}, {"branch": 5, "at": "q = (1/21, 0, 1/9)", "equivalent_wavevectors": 12, "frequency_cm-1": 145, "speed_km_per_s": 20, "lifetime_ps": 9.5, "percent_of_heat": 1.0}], "heat_capacity_weighted_anharmonic_linewidth_percent_of_frequency": 0.43, "cubic_forces_at_classical_thermal_displacements_percent_of_harmonic": 9, "four_phonon_percent_of_heat_carrying_phonons_scattering": 10, "tunnelling_percent_of_conductivity": 0}, "measured": ["Measured on BN (cubic, F-43m): thermal conductivity 6 W/(cm K) (300 K).", "Measured on BN (hexagonal, P63/mmc): thermal conductivity 400 W/(m K) (in the basal plane, 298 K, bulk, approximate).", "Measured on BN (P63/mmc): thermal conductivity 3.3 W/(m K) (along c, 295 K, thermoreflectance).", "Measured on BN (cubic, F-43m): thermal conductivity 760 W/(m K) (300 K).", "Measured on BN (P63/mmc): thermal conductivity 390 W/(m K) (polycrystal, in the basal plane, 295 K, steady state).", "Measured on BN (P63/mmc): thermal conductivity 4.8 W/(m K) (along c, 295 K, time-domain thermoreflectance).", "Measured on BN (cubic, F-43m): thermal conductivity 6 W/(cm K) (polycrystal).", "Measured on BN (phase not stated): thermal conductivity 390 W/(m K) (polycrystal, in the basal plane, 300 K, pyrolytic, 4.4% porosity).", "Measured on BN (hexagonal, P63/mmc): thermal conductivity 3 W/(m K) (along c, approximate value)."], "structure": {"cell": {"a": 2.5, "c": 6.508}, "sites": [["B", "1a", 0, 0, 0], ["B", "1d", "1/3", "2/3", 0.5], ["N", "1b", 0, 0, 0.5], ["N", "1e", "2/3", "1/3", 0]], "relaxed_in": "r²SCAN+rVV10", "starting_structure": "a calculated one from the Alexandria database"}, "ground_state": {"method": "r²SCAN+rVV10", "program": "dft", "energy_above_hull_meV_per_atom": 0, "magnetic_order": "none"}, "notes_on_the_results": {"notes": ["The conductivity would be 31% higher without four-phonon scattering, and 16% lower in the relaxation-time approximation. The rise without four-phonon scattering is more than those collisions' share suggests, partly since it rests on modes with little other scattering, which are sampled coarsely.", "Our own correction for the longest sound waves, which phono3py's mesh samples poorly, gives 2% of the conductivity.", "By the fitted force constants, the lowest optical mode at Γ is 55 cm⁻¹, moving the atoms mostly perpendicular to c, with 56% of its kinetic energy on N (28% on N2 and 28% on N1) and 44% on B (22% on B2 and 22% on B1); and the lowest mode of the waves that double the cell, at A, is 39 cm⁻¹, moving the atoms mostly perpendicular to c, with 56% of its kinetic energy on N (56% on N1) and 44% on B (44% on B2). Under 40 cm⁻¹ the fit can be off by tens of cm⁻¹, and can hide a weak instability. A mode can be low because its atoms are heavy, so these shares needn't show which atom is held most loosely.", "A separate calculation of its harmonic spectrum, by frozen waves, found no imaginary mode at its own wavevectors."]}, "run_times": {"this_property": ["Drawing of randomly displaced supercells: 1 s on 4 vCPUs (AMD EPYC).", "r²SCAN+rVV10 single point, 108 runs: from 5 s (16 atoms, 18 k-points) to 9 s (28 atoms, 20 k-points) on 4 vCPUs (AMD EPYC), summing to 12 min.", "r²SCAN+rVV10 single point, 4 runs (32 atoms, 24 k-points): 5 s each on 16 vCPUs (AMD EPYC), summing to 20 s.", "r²SCAN DFPT permittivity and Born charges with their ground state (4 atoms, 324 k-points, further k-points of its own for the field's response): 8 s on 4 vCPUs (AMD EPYC).", "phono3py and FourPhonon, phonon Boltzmann transport with three-phonon scattering and randomly sampled four-phonon processes, after a fit of force constants to given forces (4 atoms, 3,969 three-phonon q-points): 4.1 min on 16 vCPUs (AMD EPYC).", "Together these used 2.0 vCPU-hours."]}}